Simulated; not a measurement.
{"formula": "Zr2Fe2Rh2GaAl", "space_group": "P-4m2", "property": "relaxed structure and formation energy", "method": {"name": "r²SCAN", "program": "dft", "known_error": "On magnetic metals in our tests, it missed measured formation enthalpies by 0.08 eV per atom and volumes by 2% on average. Its competing phases and elements may have used any of our builds. Put on one zero, their energies agreed within 0.13 meV per atom in nine of ten, but about one magnetic run in fifty ended in another state."}, "notes": ["A learned potential took the relaxation's first steps, and DFT finished it. No distortion of lower symmetry was looked for, except any that an order of spins or orbitals brings, so the crystal may be unstable against one.", "The hull is built from a list of measured and predicted phases of these elements, in the same method. Most of those were relaxed by a learned potential and then loosely by DFT, which in a few left the potential's cell as it was.", "In our tests the cohesive energies of 22 transition metals missed by 0.4 eV per atom on average, and a compound carries its elements' errors in proportion.", "The states at the Fermi level are averaged over about 0.1 eV.", "A label such as Zr1 counts that element's sites, in the structure's order.", "Our list of phases has no other structure of this formula, so none was compared.", "r²SCAN puts the magnetic metals Cr, Fe and Co too low in energy beside many of their compounds, so one that has been made can seem unstable, most of all where that element is among its competing phases. In our tests, the formation energies of CoSb, Co₂P, Zr₂Co, HfCo₂, FeGe, FeSi and Cr₃Si lay about 0.1 to 0.2 eV per atom above measured ones, but those of Pt's alloys with Cr or Fe (CrPt₃, FePt, FePt₃ and Fe₃Pt) lay about as far below.", "r²SCAN can give a metal moments that are too large, or that the real one lacks, and can choose the wrong order."], "values": {"formation_energy_eV_per_atom": -0.571, "energy_above_hull_meV_per_atom": 137, "cohesive_energy_eV_per_atom": 5.32, "band_gap_eV": 0.0, "states_at_fermi_level_per_eV_per_atom": 0.38, "unenhanced_sommerfeld_coefficient_mJ_per_K2_per_mol_of_atoms": 0.89, "density_g_per_cm3": 8.12, "volume_Å3_per_atom": 15.26, "magnetic_order": "antiferromagnetic", "kind_of_order_is_decided_in_this_method": true, "net_moment_μB_per_formula_unit": 0.0, "dimensions_of_bonding": 3, "is_polar": false, "nearest_neighbours_Å": {"Rh–Al": 2.68, "Zr–Rh": 2.68, "Zr–Fe": 2.7, "Fe–Ga": 2.71}, "neighbours": {"Zr1": "4 Fe at 2.71 Å, 4 Rh at 2.73 Å, 2 Al at 3.09 Å and 4 Ga at 3.14 Å", "Zr2": "4 Rh at 2.68 Å, 4 Fe at 2.70 Å, 2 Ga at 3.09 Å and 4 Al at 3.14 Å", "Fe": "4 Zr (2 at 2.70 and 2 at 2.71 Å), 2 Al at 2.70 Å, 2 Ga at 2.71 Å and 6 Rh (1 at 3.03, 4 at 3.14 and 1 at 3.16 Å)", "Rh": "4 Zr (2 at 2.68 and 2 at 2.73 Å), 2 Al at 2.68 Å, 2 Ga at 2.73 Å and 6 Fe (1 at 3.03, 4 at 3.14 and 1 at 3.16 Å)", "Ga": "4 Fe at 2.71 Å, 4 Rh at 2.73 Å and 6 Zr (2 at 3.09 and 4 at 3.14 Å)", "Al": "4 Rh at 2.68 Å, 4 Fe at 2.70 Å and 6 Zr (2 at 3.09 and 4 at 3.14 Å)"}, "lowest_mixture_of_other_formulas": [{"formula": "ZrFe5", "space_group": "F-43m", "share_of_atoms": 0.3, "formation_energy_eV_per_atom": -0.113, "structure_is_by_analogy": true}, {"formula": "Rh2ZrAl", "space_group": "I4/mmm", "share_of_atoms": 0.3, "formation_energy_eV_per_atom": -1.044, "structure_is_from": "OQMD"}, {"formula": "ZrGa", "space_group": "I4_1/amd", "share_of_atoms": 0.15, "formation_energy_eV_per_atom": -0.724, "structure_is_from": "the Materials Project"}, {"formula": "ZrRhGa", "space_group": "P-62m", "share_of_atoms": 0.15, "formation_energy_eV_per_atom": -0.9, "structure_is_from": "the Materials Project"}, {"formula": "RhAl", "space_group": "Pm-3m", "share_of_atoms": 0.1, "formation_energy_eV_per_atom": -1.167, "structure_is_from": "the Materials Project"}], "energy_above_that_mixture_meV_per_atom": 137}, "structure": {"cell": {"a": 4.443, "c": 6.184}, "sites": [["Zr", "1a", 0, 0, 0], ["Zr", "1c", 0.5, 0.5, 0.5], ["Fe", "2g", 0, 0.5, 0.2523], ["Rh", "2g", 0, 0.5, 0.742], ["Ga", "1b", 0.5, 0.5, 0], ["Al", "1d", 0, 0, 0.5]], "relaxed_in": "r²SCAN", "before_relaxation": {"source": "a calculated one from the Open Quantum Materials Database", "space_group": "P-4m2", "cell": {"a": 4.384, "c": 6.203}, "sites": [["Zr", "1a", 0, 0, 0], ["Zr", "1c", 0.5, 0.5, 0.5], ["Fe", "2g", 0, 0.5, 0.2509], ["Rh", "2g", 0, 0.5, 0.7475], ["Ga", "1b", 0.5, 0.5, 0], ["Al", "1d", 0, 0, 0.5]]}}, "notes_on_the_results": {"notes": ["The formation energy is relative to ω-Zr (lower in r²SCAN than its usual form), ferromagnetic bcc Fe, fcc Rh, α-Ga and fcc Al."]}, "run_times": {"relaxation_and_ground_state": ["The learned potential PET-OMat, first guess at the structure, which DFT may not use (8 atoms): 8 s on 4 vCPUs (Intel Xeon).", "r²SCAN single point, 14 runs: from 3 s (8 atoms, 150 k-points, light settings) to 39 s (16 atoms, 196 k-points, spin-polarised, light settings) on 4 vCPUs (AMD EPYC), summing to 4.1 min.", "r²SCAN single point, 6 runs (spin-polarised): from 16 s (16 atoms, 200 k-points, light settings) to 26 s (8 atoms, 720 k-points) on 16 vCPUs, summing to 2.0 min.", "r²SCAN relaxation (8 atoms, 150 k-points, 5 steps): 9 s on 4 vCPUs (AMD EPYC).", "r²SCAN relaxation, 3 runs (8 atoms, spin-polarised): from 16 s to 58 s (both of those: 256 k-points, 5 steps) on 16 vCPUs, summing to 99 s.", "r²SCAN single point with band energies (8 atoms, 720 k-points, bands at 318 k-points, spin-polarised): 27 s on 16 vCPUs (AMD EPYC).", "Together these used 83 vCPU-minutes."]}}